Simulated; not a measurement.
{"formula": "ZrCo6As4", "space_group": "P-6m2", "property": "a calculation that gave no result", "of": {"calculation": "magnetocrystalline anisotropy", "settings": {"functional": "r2SCAN", "self-consistent": false}}, "method": {"name": "magnetocrystalline anisotropy, for the crystal as relaxed in r²SCAN", "program": "dft"}, "notes": ["The remaining notes are on the crystal's structure and ground state.", "r²SCAN puts the magnetic metals Cr, Fe and Co too low in energy beside many of their compounds, so one that has been made can seem unstable, most of all where that element is among its competing phases.", "r²SCAN can give a metal moments that are too large, or that the real one lacks, and can choose the wrong order."], "caution": "The crystal's structure or ground state is in some doubt; see the notes after the results.", "structure": {"cell": {"a": 6.748, "c": 3.624}, "sites": [["Zr", "1a", 0, 0, 0], ["Co", "3j", 0.5335, 0.4665, 0], ["Co", "3k", 0.2005, 0.7995, 0.5], ["As", "1c", "1/3", "2/3", 0], ["As", "3k", 0.8131, 0.1869, 0.5]], "relaxed_in": "r²SCAN", "starting_structure": "a calculated one from the Alexandria database"}, "ground_state": {"method": "r²SCAN", "program": "dft", "energy_above_hull_meV_per_atom": 61, "magnetic_order": "antiferromagnetic", "kind_of_order_is_decided_in_this_method": false}, "notes_on_the_results": {"notes": ["The anisotropy is not settled, since the spins' response to spin–orbit coupling comes out unstable. An unstable response may be the method's fault, or the calculated collinear order may be no minimum.", "The remaining notes are on the crystal's structure and ground state.", "The magnetic order is undecided, since the lowest states are too close to rank with confidence.", "In its magnetic order, a distortion shifts atoms by up to 0.01 Å, which is averaged out in the structure that is given."]}, "run_times": {"this_calculation": ["r²SCAN single point with force-theorem magnetic anisotropy, stopped by an error, 3 runs (22 atoms, 162 k-points, spin-polarised): 3.5 to 6.2 min each on 16 vCPUs (AMD EPYC), summing to 14 min."]}}